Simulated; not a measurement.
{"formula": "Lu2Ge2O7", "space_group": "P-1", "property": "self-trapping of a carrier as a small polaron", "of": {"carrier": "electron"}, "method": {"name": "r²SCAN supercell at one k-point, searched from several distortions in PBEsol, with the carrier's self-interaction avoided by taking its energy from an orbital of the distorted, neutral cell and its forces from a run with a twentieth of it, and corrected for the cell's size", "program": "VASP 6.6.1, with our DFT code for the permittivities, and pydefect 0.10.1 for the correction", "known_error": "In 34 cases in oxides and halides, of which only three were free holes, it agreed with measurement on whether a carrier traps itself."}, "notes": ["The supercell has 88 atoms, and its images lie 9.9 Å apart. In that cell, at one mean-value k-point, away from Γ, VASP relaxed five starting distortions with PBEsol, and then with r²SCAN the two lowest that stayed localised. In r²SCAN, at that k-point, the undistorted cell's lowest empty orbital is 55% on O, 25% on Lu and 20% on Ge, counting only what lies within spheres about the atoms, which would miss much of it if it is s-like. The electron's level is the energy of the lowest empty orbital of the distorted, neutral cell.", "The remaining notes are on the crystal's structure and ground state.", "The gap in r²SCAN is typically 20 to 30% too narrow, by our tests."], "caution": "Some of these results are doubtful; see the notes after them.", "values": {"trapping_energy_eV": null}, "structure": {"cell": {"a": 6.583, "b": 6.795, "c": 6.824, "alpha": 83.87, "beta": 63.16, "gamma": 82.19}, "sites": [["Lu", "2i", 0.2313, 0.4462, 0.2434], ["Lu", "2i", 0.2447, 0.8444, 0.8366], ["Ge", "2i", 0.2302, 0.9387, 0.3514], ["Ge", "2i", 0.298, 0.3336, 0.7299], ["O", "2i", 0.0385, 0.9008, 0.6403], ["O", "2i", 0.1369, 0.1613, 0.9271], ["O", "2i", 0.1435, 0.4632, 0.5959], ["O", "2i", 0.2555, 0.7657, 0.1692], ["O", "2i", 0.3516, 0.5114, 0.87], ["O", "2i", 0.3921, 0.1442, 0.2453], ["O", "2i", 0.4481, 0.7937, 0.4518]], "relaxed_in": "r²SCAN", "starting_structure": "a calculated one from the Open Quantum Materials Database"}, "ground_state": {"method": "r²SCAN", "program": "our DFT code", "energy_above_hull_meV_per_atom": 46, "magnetic_order": "none"}, "notes_on_the_results": {"notes": ["The numbers below aren't settled, and the electron may not be trapped at all, since it is spread over many atoms, and bound only by the correction for the cell's size.", "The electron may trap itself, but gains only 0.13 eV over a free one at the conduction-band bottom, which is within this method's error. Its level lies 2.15 eV below that edge, and the distortion costs 2.02 eV of that.", "23% of its orbital is on one Ge, with 45% in all on three O and 7% on one Lu nearby. The Ge's 4 bonds to O, of 1.75 to 1.79 Å, lengthen by between 0.05 and 0.08 Å. The Ge moves 0.28 Å relative to those neighbours.", "These energies already include pydefect's correction for the cell's small size, mostly for the ions' polarisation beyond it. It lowers the electron's energy by 0.37 eV and deepens its level by 0.73 eV, but those parts depend on the supercell, and only the totals belong to the crystal. The correction uses a high-frequency permittivity of 3.5 to 3.8 by axis, and a static permittivity of 11.0 to 14.9 by axis.", "Other starting structures left the electron on and around one Ge (one with 4 O neighbours) but with another distortion, 0.00 eV higher (too little to tell which is truly lower), or on and around one Ge (one with 5 O neighbours), 0.47 eV higher in PBEsol. Starting from a distortion around Lu didn't leave the electron there in PBEsol.", "Hopping barrier: not settled, since at a hop's midpoint the carrier spreads too far for this cell to show whether it is still bound.", "The remaining notes are on the crystal's structure and ground state.", "The crystal's relaxation began in space group P1 with 22 atoms in the primitive cell, and ended within 0.03 Å of the higher symmetry of space group P-1.", "The crystal lies 46 meV per atom above another structure of this formula, one built by analogy with a form of Ho₂Ge₂O₇, in space group Fd-3m.", "Another structure of this formula, a measured one (COD 1563634) in space group P4_12_12, lies 28 meV per atom below the crystal."]}, "run_times": {"this_property": ["Our DFT code, r²SCAN single point (22 atoms, 36 k-points): 20 s on 4 vCPUs (AMD EPYC).", "Our DFT code, r²SCAN single point (22 atoms, 180 k-points): 25 s on 16 vCPUs (AMD EPYC).", "Our DFT code, r²SCAN DFPT Γ-point phonons, permittivity and Born charges with their ground state (22 atoms, 36 k-points, further k-points of its own for the field's response): 54 s on 16 vCPUs (AMD EPYC).", "pydefect, finite-size charge corrections, 7 runs: 2 to 3 s each on 4 vCPUs, summing to 18 s."]}}